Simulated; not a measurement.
{"formula": "HoPt2", "space_group": "Fd-3m", "property": "relaxed structure and ground state", "method": {"name": "r²SCANh", "program": "our DFT code", "in_general": "The crystal is relaxed with density functional theory in our DFT code, a plane-wave PAW code, using r²SCANh, a hybrid of r²SCAN with a tenth of exact exchange, with spin. DFT starts from a learned potential's guess (PET-MAD or PET-OMat) where that lies near the starting structure, and from the starting structure too where the guess goes far. A few collinear magnetic orders are tried wherever a moment survives, and the relaxation keeps the starting symmetry unless such an order lowers it. All this is at 0 K, for perfectly ordered crystals, without zero-point energy, spin–orbit coupling, a Hubbard U or long-range dispersion forces. Here r²SCAN relaxes each crystal first and searches its magnetic orders. r²SCANh then relaxes it again on a coarser k-mesh, and its energy is corrected to the usual mesh by the change that r²SCAN shows between the two. That leaves an error of about 2 meV per atom in an insulator, and up to 20 in a metal. Where both functionals give a crystal no moments and a gap of over 0.15 eV, and r²SCAN shows that the coarser mesh displaces its structure, that is corrected in the same way.", "caveats": ["Holding 4f in the core can leave false steps in formation energy against La and Lu, which keep it in the valence. We haven't measured them in r²SCANh. A frozen 4f shell overstates the lanthanides' contraction. In our r²SCAN tests against measured cells, insulators' volumes were typically 2% too large with Pr or Nd and 1 to 2% too small with Dy to Tm, against 0.5% too large with Y, La or Lu.", "Our PAW files hold the 4f electrons of Ho in the core, as those of a trivalent ion, so its 4f moments and levels are left out unless a method treats that shell by name."]}, "notes": ["Ho is calculated as trivalent, with its 4f electrons held in the core, so their moment and levels are left out. Its PAW file is pslibrary's, regenerated by Quantum ESPRESSO 7.5's atomic code with an added f projector that was set by agreement with VASP.", "Holding 4f in the core can leave false steps in formation energy against La and Lu, which keep it in the valence. We haven't measured them in r²SCANh. A frozen 4f shell overstates the lanthanides' contraction. In our r²SCAN tests against measured cells, insulators' volumes were typically 2% too large with Pr or Nd and 1 to 2% too small with Dy to Tm, against 0.5% too large with Y, La or Lu.", "r²SCANh began from r²SCAN's result, and ran on a coarser k-mesh. Its energy is corrected to the usual mesh by the change that r²SCAN shows between the two, which in a metal leaves it uncertain by 5 to 20 meV per atom."], "structure": {"origin_choice": 2, "cell": {"a": 7.593}, "sites": [["Ho", "8a", 0.125, 0.125, 0.125], ["Pt", "16d", 0.5, 0.5, 0.5]], "relaxed_in": "r²SCANh", "starting_structure": "a measured one from the Crystallography Open Database", "before_relaxation": {"space_group": "Fd-3m", "origin_choice": 2, "cell": {"a": 7.586}, "sites": [["Ho", "8a", 0.125, 0.125, 0.125], ["Pt", "16d", 0.5, 0.5, 0.5]]}}, "values": {"volume_Å3_per_atom": 18.24, "density_g_per_cm3": 16.84, "formation_energy_eV_per_atom": -1.25, "band_gap_eV": 0.0, "magnetic_order_without_4f_moments": "none"}, "measured": ["Measured at an unlisted temperature: a = 7.586 Å (Transactions of the Metallurgical Society of AIME 236, 1509, 1966; COD 1537883). The relaxed volume is 0.3% larger."], "notes_on_the_results": {"notes": ["Relaxed HoPt₂: space group Fd-3m, 6 atoms in the primitive cell, 18.24 Å³ per atom, 16.84 g/cm³", "Neighbours: Ho has 12 Pt at 3.15 Å and 4 Ho at 3.29 Å. Pt has 6 Pt at 2.68 Å and 6 Ho at 3.15 Å [icosahedron].", "Formation energy: −1.250 eV per atom, from hcp Ho (space group P6_3/mmc, with weak ferromagnetic 5d moments in r²SCANh) and fcc Pt (space group Fm-3m, ferromagnetic in the lowest state that our search found in r²SCANh, unlike the real metal).", "Magnetism: no moments. Ho's 4f moment is left out, since its 4f electrons are held in the core. No lower state with moments came from a search in r²SCAN, or from a start with high spins in r²SCANh.", "r²SCAN had relaxed the crystal to 18.39 Å³ per atom.", "Band gap (r²SCANh): none, so it is a metal."]}, "run_times": {"this_calculation": ["The learned potential PET-OMat, first guess at the structure, which DFT may not use (6 atoms): 7 s on 4 vCPUs (AMD EPYC).", "Our DFT code, r²SCAN single point, 11 runs (6 atoms): from 4 s (5×5×5 k-mesh) to 9 s (7×7×7 k-mesh, spin-polarised, light settings) on 4 vCPUs (Intel Xeon), summing to 68 s.", "Our DFT code, r²SCAN single point, 3 runs (12 atoms, spin-polarised, light settings): from 6 s to 19 s (both of those: 256 k-points) on 16 vCPUs, summing to 43 s.", "Our DFT code, r²SCAN relaxation (6 atoms, 7×7×7 k-mesh, 4 steps): 8 s on 4 vCPUs (Intel Xeon).", "Our DFT code, r²SCANh single point, 3 runs (6 atoms, 5×5×5 k-mesh): from 20 s to 1.7 min (spin-polarised) on 16 vCPUs, summing to 2.5 min.", "Our DFT code, r²SCANh relaxation (6 atoms, 5×5×5 k-mesh, 4 steps): 2.1 min on 16 vCPUs (Intel Xeon).", "Together these used 91 vCPU-minutes."]}}